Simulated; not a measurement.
{"material": "amorphous In₄₃Ga₃₉Sn₁₈ oxide", "family": "amorphous oxide semiconductors", "design": {"base": "In", "second": "Sn", "second_percent": 18, "third": "Ga", "third_percent": 39, "fourth": null, "fourth_percent": 0}, "nominal_atomic_percent": {"Ga": 15.06, "In": 16.6, "O": 61.39, "Sn": 6.95}, "method": "One cell of this glass, which learned potentials quenched from the melt and DFT then relaxed. One cell's values scatter about the glass's. Springs kept the hot anions from pairing. So fast a quench leaves more disorder than a real glass has, and the composition may really crystallise or unmix. VASP then calculated the cells in r²SCAN+rVV10 at one k-point, without spin. A cell counts as relaxed if no force is over 0.15 eV/Å. A learned potential proposes how the ions follow a strain or a field, and directions in which it slides are pinned. That can leave one cell's modulus a fifth too high. The moduli are Voigt's averages, an upper bound. Neighbours are counted within 1.32 times the cation's usual distance to its three nearest anions, and their means are over the cations. The mean bond length averages each kind of bond's median. The formation energy is from the elements' crystals and molecules, whose runs had their own cutoff and k-meshes, with no correction. The electrons' responses are plain r²SCAN's. ε∞ is from our DFT code, by perturbation theory on a 3×3×3 mesh, with the cells as VASP had relaxed them. The ions' part of κ is VASP's, with Born charges from a finite field at one k-point. The spectrum is VASP's, of independent electrons on a 3×3×3 mesh, with the empty bands raised by HSE06's shift. Tauc's line is fitted where α is 30,000 to 200,000 per cm, and no gap is given where it ends well below the cells' lowest transitions. The index is at 633 nm, from our DFT code's ε∞, with that spectrum's dispersion.", "check_against_measurements": {"summary": "Against measurements on dense films and bulk glasses of oxides and oxynitrides, this method's mean error, and its root-mean-square error in a change, were: density 1% low and 5% (45 cases); Young's modulus 18% low and 21% (29 cases); index 1% high and 3% (34 cases); dielectric constant κ 3% low and 37% (76 cases); Tauc gap 13% low and 23% (31 cases, and 1 with no value). Over amorphous materials of all sorts, they were 1% high and 2% for 50 bond lengths, and 1% high and 13% for 53 coordination numbers. No formation energy or thermal conductivity was compared. Those cases had ε∞ from VASP's finite field at one k-point, so the index and κ with our DFT code's ε∞ haven't been compared with measurements.", "properties": {"density": {"bar": "met", "least_change_taken_as_resolved": "12%"}, "Young's modulus": {"bar": "missed, with an error in a change of 21% (23% among films), against a bar of 11% and 64% for predicting no change", "least_change_taken_as_resolved": "26%"}, "refractive index": {"bar": "missed, with an error in a change of 4.1% among films, against a bar of 3.5% and 19% for predicting no change", "least_change_taken_as_resolved": "7%"}, "dielectric constant κ": {"bar": "missed, with an error in a change of 37% (45% among films), against a bar of 15% and 90% for predicting no change", "least_change_taken_as_resolved": "57%"}, "mean bond length": {"bar": "missed, with an error in a change of 2.7% among films, against a bar of 2% and 22% for predicting no change", "least_change_taken_as_resolved": "4%"}, "mean coordination number": {"bar": "missed, with an error in a change of 13% (15% among films), against a bar of 10% and 69% for predicting no change", "least_change_taken_as_resolved": "17%"}}}, "atoms_in_the_cell": {"Ga": 16, "In": 16, "O": 62, "Sn": 7}, "density_g_per_cm3": 6.071, "youngs_modulus_gpa": 111.292, "mean_coordination": 5.128, "mean_bond_length_angstrom": 2.033, "formation_energy_ev_per_atom": -1.86, "static_dielectric_constant": 13.439, "refractive_index": 2.056, "bulk_modulus_gpa": 110.895, "shear_modulus_gpa": 41.753, "electronic_dielectric_constant": 4.031, "hse06_gap_between_levels_at_gamma_ev": 2.348, "failures": [], "structure_from_the_learned_potential": {"cubic_cell_side_angstrom": 10.948, "positions_angstrom": {"Ga": [[6.994, 0.275, 4.9], [0.127, 6.269, 5.966], [9.87, 1.426, 5.692], [7.596, 1.702, 7.917], [3.77, 9.884, 5.929], [1.043, 0.131, 3.776], [0.322, 3.509, 7.693], [0.141, 2.119, 1.287], [10.742, 1.0, 9.281], [8.389, 8.646, 8.424], [3.706, 1.017, 4.422], [8.529, 8.374, 5.599], [1.225, 7.801, 3.827], [2.337, 7.46, 7.894], [7.994, 6.374, 10.838], [5.77, 4.343, 8.738]], "In": [[2.855, 4.572, 6.601], [10.833, 9.508, 1.328], [0.625, 9.672, 6.787], [5.526, 1.603, 1.9], [2.621, 3.506, 3.138], [8.389, 0.154, 0.159], [5.275, 7.593, 10.346], [3.995, 1.845, 7.94], [5.409, 4.028, 4.936], [2.431, 9.943, 9.713], [8.629, 3.484, 10.225], [2.539, 3.533, 10.381], [7.315, 8.685, 2.624], [4.507, 6.901, 3.987], [10.76, 6.098, 9.694], [10.597, 5.438, 2.104]], "O": [[7.162, 1.134, 3.247], [4.489, 3.35, 9.583], [7.525, 9.789, 9.569], [1.604, 5.38, 10.654], [4.775, 3.639, 6.931], [0.869, 3.704, 1.972], [2.117, 9.278, 0.858], [3.381, 4.987, 4.563], [0.259, 7.265, 0.962], [8.851, 4.78, 3.0], [9.878, 2.242, 4.088], [10.188, 4.248, 8.939], [9.593, 9.078, 7.056], [6.421, 0.824, 0.162], [5.214, 10.913, 5.021], [8.726, 9.622, 1.548], [2.145, 3.28, 8.187], [3.783, 3.563, 1.298], [2.778, 7.526, 2.714], [2.602, 7.844, 9.719], [5.087, 8.785, 8.621], [6.689, 3.281, 1.792], [2.641, 9.216, 7.379], [5.933, 6.2, 8.744], [0.068, 0.037, 5.341], [4.572, 2.566, 3.789], [8.838, 1.487, 9.372], [7.359, 3.466, 8.421], [5.705, 5.461, 3.096], [7.935, 9.739, 4.511], [6.12, 5.995, 5.612], [8.194, 7.371, 3.951], [9.24, 6.392, 6.047], [10.497, 1.904, 7.382], [0.33, 9.258, 3.317], [6.809, 4.845, 10.647], [5.965, 0.88, 8.101], [4.173, 6.275, 0.563], [3.622, 6.311, 7.378], [8.077, 1.106, 6.229], [4.737, 9.43, 0.286], [6.844, 7.344, 0.852], [2.012, 1.777, 4.1], [1.17, 7.823, 5.68], [7.444, 3.646, 4.844], [3.874, 0.548, 2.322], [4.518, 8.208, 5.633], [7.261, 8.213, 6.99], [0.645, 6.761, 7.904], [2.777, 10.057, 4.169], [3.241, 0.734, 6.345], [0.403, 6.161, 3.886], [9.201, 2.313, 1.128], [0.537, 0.543, 2.052], [10.341, 10.61, 10.571], [0.81, 2.179, 10.466], [0.969, 10.786, 8.522], [8.936, 7.238, 9.499], [3.765, 0.518, 9.59], [0.782, 4.544, 6.214], [5.27, 8.598, 2.944], [9.418, 5.26, 0.315]], "Sn": [[2.264, 7.074, 0.629], [5.49, 7.307, 7.132], [3.708, 9.557, 2.163], [8.003, 5.566, 4.679], [5.611, 10.57, 9.664], [5.45, 4.779, 1.247], [8.3, 2.807, 3.044]]}}, "structure_relaxed_by_dft": {"cubic_cell_side_angstrom": 10.931, "positions_angstrom": {"Ga": [[6.981, 0.274, 4.887], [0.137, 6.239, 5.937], [9.848, 1.429, 5.665], [7.571, 1.702, 7.908], [3.768, 9.868, 5.926], [1.029, 0.12, 3.752], [0.317, 3.501, 7.683], [0.141, 2.114, 1.289], [10.716, 0.998, 9.249], [8.39, 8.645, 8.42], [3.695, 1.014, 4.419], [8.534, 8.349, 5.591], [1.25, 7.798, 3.826], [2.328, 7.452, 7.865], [8.0, 6.38, 10.843], [5.748, 4.339, 8.705]], "In": [[2.851, 4.57, 6.609], [10.81, 9.478, 1.307], [0.642, 9.677, 6.766], [5.488, 1.621, 1.885], [2.609, 3.515, 3.165], [8.372, 0.163, 0.151], [5.308, 7.59, 10.336], [3.959, 1.849, 7.948], [5.405, 4.017, 4.952], [2.397, 9.946, 9.724], [8.608, 3.493, 10.212], [2.53, 3.505, 10.393], [7.306, 8.721, 2.632], [4.517, 6.887, 3.978], [10.759, 6.092, 9.683], [10.594, 5.427, 2.103]], "O": [[7.127, 1.128, 3.226], [4.484, 3.354, 9.608], [7.495, 9.779, 9.563], [1.615, 5.362, 10.645], [4.778, 3.64, 6.951], [0.885, 3.699, 1.961], [2.112, 9.263, 0.875], [3.38, 4.987, 4.576], [0.256, 7.253, 0.95], [8.848, 4.769, 2.991], [9.867, 2.217, 4.038], [10.162, 4.248, 8.926], [9.605, 9.063, 7.054], [6.391, 0.816, 0.171], [5.202, 10.869, 5.004], [8.722, 9.646, 1.561], [2.142, 3.276, 8.187], [3.777, 3.562, 1.323], [2.787, 7.483, 2.7], [2.531, 7.846, 9.699], [5.067, 8.781, 8.608], [6.686, 3.279, 1.768], [2.648, 9.212, 7.371], [5.936, 6.198, 8.734], [0.064, 0.039, 5.325], [4.563, 2.568, 3.799], [8.81, 1.487, 9.365], [7.348, 3.471, 8.407], [5.707, 5.447, 3.088], [7.958, 9.736, 4.508], [6.125, 5.979, 5.612], [8.161, 7.358, 3.922], [9.228, 6.378, 6.016], [10.461, 1.897, 7.37], [0.307, 9.227, 3.302], [6.808, 4.863, 10.641], [5.93, 0.884, 8.089], [4.18, 6.279, 0.558], [3.634, 6.296, 7.388], [8.055, 1.109, 6.217], [4.716, 9.415, 0.293], [6.857, 7.375, 0.87], [1.994, 1.771, 4.087], [1.186, 7.812, 5.68], [7.44, 3.628, 4.833], [3.858, 0.546, 2.337], [4.501, 8.179, 5.627], [7.254, 8.212, 6.982], [0.654, 6.692, 7.873], [2.753, 10.008, 4.16], [3.239, 0.746, 6.337], [0.425, 6.142, 3.881], [9.182, 2.301, 1.115], [0.562, 0.521, 2.01], [10.32, 10.543, 10.506], [0.8, 2.172, 10.445], [0.996, 10.804, 8.483], [8.946, 7.239, 9.497], [3.737, 0.533, 9.601], [0.783, 4.499, 6.176], [5.267, 8.596, 2.95], [9.42, 5.249, 0.322]], "Sn": [[2.269, 7.061, 0.62], [5.49, 7.301, 7.125], [3.703, 9.541, 2.165], [7.984, 5.556, 4.651], [5.582, 10.56, 9.651], [5.443, 4.775, 1.238], [8.277, 2.798, 3.022]]}}, "run_times": ["r²SCAN response to a field in our DFT code, 4 runs (101 atoms): 27 to 29 s each on one H100."]}